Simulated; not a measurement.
{"material": "amorphous Y₂O₃", "defect": "interstitial Cl", "method": "These results are calculated by density functional theory, in the hybrid HSE06 unless a key names another functional. The film is modelled by 6 periodic cells, with no surface, which were chosen from 12 for a low energy and a wide gap. First the learned potential PET-MAD-S 1.6 quenched them from the melt at about 600 K/ps, with springs to keep hot anions from pairing. r²SCAN then aged each by keeping whichever of over 100 local disturbances lowered it, and r²SCAN+rVV10 relaxed it to zero stress. Plain r²SCAN then relaxed its atoms once more. Each site is a random hollow of a cell. The film only relaxes about the defect, and isn't melted or annealed with it, so an impurity that was there during growth may be bonded otherwise. The search can move the defect by a bond or more, and to another place at each charge. Our plane-wave PAW DFT code relaxed each charge at fixed volume and spin, first in r²SCAN (500 eV) from distorted starts and from the neighbouring charges' structures, and then in HSE06 (450 eV) from the best of those, at the k-point (¼, ¼, ¼), with Γ too for the band edges. Spin–orbit coupling and zero-point motion are left out. Charged cells have Kumagai and Oba's correction, and vertical levels that of Gake et al., both in our own code, with the film's dielectric constants from perturbation theory in r²SCAN, at Γ in one to three of its cells.", "known_error": "In our tests, mostly on vacancies, H and main-group guests in oxides and nitrides, a site's thermodynamic level in HSE06 moved by 0.05 eV in VASP at the same structures (root mean square), by 0.2 in a cell four times as large, and by 0.2 with 60% more starts, which moved a mean of six sites by 0.1. Most hardly moved, and a few by 1 eV or more. Those starts moved HSE06's vertical levels by 0.4 eV, and formation energies in both HSE06 and r²SCAN by 0.2, apart from two sites in Si₃N₄. Where we compared them, HSE06's gaps of such cells lay from about 1.5 eV under measured ones (SiO₂ and AlN) to about 1 over (Nb₂O₅), so whether a level near an edge is in a real film's gap isn't settled.", "check_against_measurements": "In HSE06, eleven vertical levels in amorphous oxides were 0.9 eV from measured absorption, photoemission and detrapping energies (root mean square), which misses our bar of 0.6, though an absorption also has the attraction that these leave out. The error in a change was 1.2 eV, against 2.1 for predicting none. HSE06's thermodynamic levels in two silicate glasses failed against redox potentials in melts: under 80% of pairs were in order, and changes were worse than predicting none. A melt compensates each charge and these cells don't, and the errors follow the defect's charge, by about 1 eV for each unit.", "definitions": "A level is the Fermi level at which two relaxed charges are equal in energy, whatever barrier lies between them. A vertical level keeps the atoms of its first charge, and has no attraction between electron and hole. Each method's edges are its own highest filled and lowest empty levels of the same cell with nothing added. They can be tail states, and they and the film's own traps can lie on the miscoordinated atoms that a fast quench leaves. U is the level at which a charge gains an electron less that at which it loses one. It is given only at sites where every carrier is on or beside the defect, so its mean needn't be the difference of the mean levels. A carrier counts as spread if under about half of it lies in a sphere of 15 atoms' volume. So small a cell can't hold a shallow, hydrogen-like state. A state with no unpaired electron is spin-restricted. Each method has its own state of each charge, which is the lowest that it found, except that one with a spread carrier has to be 0.7 eV lower to count, and one with a carrier trapped elsewhere 0.5 eV. Charges that weren't tried can be lower, as the film itself can trap further carriers. A bond is any contact within 0.45 Å of the covalent radii's sum that no third atom bridges at over 80°. Formation energies have the Fermi level at the method's own valence edge, and exchange atoms with Cl₂ molecules. They leave out what the glass itself gained, where undoing the defect shows a gain. An atom's spin or share is that in its Voronoi cell.", "charges_tried": ["+1", "0", "−1"], "site": "4 of 6", "place_angstrom": [7.36, 2.52, 6.99], "the_host_cells_atoms_by_number_of_bonds_in_r2scan": {"O": {"3": 7, "4": 48, "5": 8}, "Y": {"5": 6, "6": 29, "7": 7}}, "structure_before_relaxing_made_from_the_r2scan_host": {"lattice_angstrom": [[11.594, -0.158, -0.03], [-0.158, 11.712, -0.091], [-0.03, -0.091, 11.628]], "positions_angstrom": {"O1": [4.39, 6.68, 3.9], "O2": [10.88, 5.79, 2.07], "O3": [1.93, 5.05, 7.48], "O4": [9.68, 0.1, 11.37], "O5": [0.72, 8.98, 9.62], "O6": [5.37, 1.79, 9.56], "O7": [0.29, 10.9, 3.52], "O8": [0.18, 8.76, 1.19], "O9": [7.73, 2.77, 11.01], "O10": [10.01, 2.57, 5.03], "O11": [1.14, 5.57, 4.32], "O12": [6.66, 1.87, 1.87], "O13": [0.48, 2.6, 2.66], "O14": [7.68, 0.02, 6.76], "O15": [8.54, 6.79, 9.41], "O16": [3.58, 3.66, 2.06], "O17": [2.38, 5.71, 10.26], "O18": [1.54, 11.53, 9.18], "O19": [6.56, 8.72, 9.88], "O20": [8.72, 8.84, 0.97], "O21": [1.76, 1.7, 5.58], "O22": [1.97, 10.77, 6.44], "O23": [4.76, 10.24, 6.23], "O24": [10.82, 11.15, 5.95], "O25": [6.28, 10.77, 0.53], "O26": [9.21, 3.2, 2.23], "O27": [9.63, 9.56, 9.36], "O28": [0.84, 0.33, 0.73], "O29": [6.23, 0.5, 4.26], "O30": [7.48, 0.05, 9.66], "O31": [5.68, 4.64, 11.5], "O32": [7.42, 6.74, 3.65], "O33": [5.56, 7.8, 0.81], "O34": [5.82, 6.02, 9.13], "O35": [4.19, 10.88, 9.27], "O36": [10.77, 8.25, 3.87], "O37": [3.43, 8.11, 9.63], "O38": [5.31, 9.52, 3.33], "O39": [3.22, 0.29, 3.03], "O40": [2.27, 8.83, 3.68], "O41": [8.28, 9.53, 3.79], "O42": [7.39, 3.72, 4.83], "O43": [11.19, 6.35, 10.61], "O44": [7.76, 6.03, 6.47], "O45": [10.81, 8.04, 6.69], "O46": [4.17, 4.03, 8.59], "O47": [10.67, 3.0, 10.52], "O48": [2.32, 2.97, 11.19], "O49": [10.62, 0.36, 8.65], "O50": [9.75, 0.49, 2.88], "O51": [7.94, 8.93, 6.53], "O52": [10.19, 5.5, 5.2], "O53": [8.29, 3.45, 8.44], "O54": [8.42, 5.64, 0.22], "O55": [2.51, 6.45, 1.53], "O56": [10.79, 5.18, 8.13], "O57": [5.07, 7.06, 6.66], "O58": [4.27, 4.22, 5.29], "O59": [1.73, 2.42, 8.47], "O60": [4.15, 0.89, 0.37], "O61": [2.11, 7.94, 6.68], "O62": [3.02, 9.3, 0.65], "O63": [4.23, 1.31, 7.05], "Y64": [3.68, 6.21, 8.37], "Y65": [5.33, 0.02, 2.38], "Y66": [9.11, 1.6, 9.6], "Y67": [3.55, 0.23, 5.35], "Y68": [3.92, 8.02, 2.21], "Y69": [0.77, 7.26, 2.89], "Y70": [1.0, 4.16, 9.49], "Y71": [9.22, 10.59, 7.34], "Y72": [4.72, 9.48, 10.86], "Y73": [3.13, 3.23, 6.86], "Y74": [3.54, 4.79, 0.21], "Y75": [6.14, 3.82, 9.36], "Y76": [6.92, 7.51, 7.88], "Y77": [3.85, 8.34, 5.41], "Y78": [7.03, 8.42, 2.4], "Y79": [6.1, 5.54, 5.08], "Y80": [0.47, 6.19, 6.41], "Y81": [2.49, 9.68, 8.36], "Y82": [11.37, 10.82, 10.29], "Y83": [10.52, 1.73, 1.11], "Y84": [9.99, 10.01, 2.58], "Y85": [6.73, 6.69, 10.93], "Y86": [9.45, 4.77, 9.9], "Y87": [1.67, 7.62, 11.09], "Y88": [0.85, 0.73, 7.45], "Y89": [3.23, 1.34, 9.87], "Y90": [10.04, 7.06, 0.66], "Y91": [11.47, 1.03, 4.34], "Y92": [8.06, 10.09, 10.83], "Y93": [10.78, 4.19, 3.5], "Y94": [8.01, 1.88, 3.8], "Y95": [0.48, 9.55, 5.36], "Y96": [1.67, 10.49, 1.93], "Y97": [2.44, 1.93, 1.51], "Y98": [6.29, 1.05, 11.37], "Y99": [8.94, 4.13, 6.38], "Y100": [6.71, 10.37, 5.14], "Y101": [7.39, 3.91, 1.21], "Y102": [3.11, 4.91, 3.69], "Y103": [10.52, 7.62, 8.84], "Y104": [9.03, 7.47, 5.1], "Y105": [5.82, 0.15, 8.03], "Cl106": [7.36, 2.52, 6.99]}}, "gap_in_hse06_ev": 5.15, "gap_in_r2scan_ev": 4.18, "levels": [{"charges": "+1/0", "above_valence_edge_in_hse06_ev": 1.21, "below_conduction_edge_in_hse06_ev": 3.94, "above_valence_edge_in_r2scan_ev": 0.24, "notes_on_hse06": ["Here a carrier lies mainly on the film's atoms beyond the defect's first neighbours at charge 0, in a trap that the film has anyway or that the defect made."]}, {"charges": "0/−1", "above_valence_edge_in_hse06_ev": 1.23, "below_conduction_edge_in_hse06_ev": 3.92, "above_valence_edge_in_r2scan_ev": 0.46, "notes_on_hse06": ["Here a carrier lies mainly on the film's atoms beyond the defect's first neighbours at charge 0, in a trap that the film has anyway or that the defect made."]}], "vertical_levels": [{"from_charge": "+1", "to_charge": "0", "above_valence_edge_in_hse06_ev": 4.82, "below_conduction_edge_in_hse06_ev": 0.33}], "states_in_hse06": [{"charge": "+1", "unpaired_electrons": 0, "carriers": "on or beside the defect", "lowest_of_the_charges_tried_at_fermi_levels": "below 1.21 eV", "formation_energy_in_hse06_ev": -1.4, "formation_energy_in_r2scan_ev": -0.84, "correction_included_in_hse06_ev": 0.22, "bonds_of_the_added_Cl": "O at 1.69 Å", "new_bonds_between_anions": ["O42–Cl106 at 1.69 Å"], "other_minima": [{"uncorrected_energy_over_this_in_hse06_ev": 0.25, "unpaired_electrons": 2, "carriers": "some trapped elsewhere in the film"}, {"uncorrected_energy_over_this_in_hse06_ev": 0.37, "unpaired_electrons": 0}], "unpaired_electrons_tried_in_either_method": [0, 2], "starts": {"HSE06": 3, "r²SCAN": 16}, "largest_force_ev_per_angstrom": 0.014, "relaxed_positions_of_atoms_that_moved_over_0.15_angstrom": {"O29": [6.57, 0.35, 4.06], "O42": [7.3, 3.8, 4.59], "O46": [4.26, 4.11, 8.41], "O56": [10.71, 5.11, 8.03], "O58": [4.2, 4.35, 5.28], "O63": [4.37, 1.36, 6.83], "Y79": [5.97, 5.73, 5.13], "Y89": [3.16, 1.25, 9.99], "Y94": [8.18, 1.74, 3.58], "Y99": [9.08, 4.21, 6.51], "Cl106": [6.63, 2.81, 5.78]}}, {"charge": "0", "unpaired_electrons": 1, "carriers": "some trapped elsewhere in the film", "lowest_of_the_charges_tried_at_fermi_levels": "above 1.21 eV and below 1.23 eV", "formation_energy_in_hse06_ev": -0.2, "formation_energy_in_r2scan_ev": -0.6, "bonds_of_the_added_Cl": "Y at 2.78, Y at 2.97, Y at 3.08, Y at 3.15, Y at 3.37 Å", "atoms_with_most_spin": [{"atom": "O42", "spin": 0.89, "from_the_added_atom_angstrom": 3.1, "bonds": "Y at 2.33, Y at 2.36, Y at 2.49 Å"}], "unpaired_electrons_tried_in_either_method": [1], "starts": {"HSE06": 3, "r²SCAN": 16}, "largest_force_ev_per_angstrom": 0.005, "relaxed_positions_of_atoms_that_moved_over_0.15_angstrom": {"O10": [9.85, 2.69, 4.99], "O14": [7.61, -0.11, 6.79], "O29": [6.42, 0.43, 4.15], "O42": [6.86, 4.08, 3.48], "O53": [8.5, 3.49, 8.61], "O61": [2.23, 7.84, 6.8], "O63": [4.06, 1.22, 7.07], "Y86": [9.51, 4.77, 10.06], "Y99": [9.16, 4.24, 6.63], "Cl106": [6.71, 2.96, 6.32]}}, {"charge": "−1", "unpaired_electrons": 0, "lowest_of_the_charges_tried_at_fermi_levels": "above 1.23 eV", "formation_energy_in_hse06_ev": 1.04, "formation_energy_in_r2scan_ev": -0.14, "correction_included_in_hse06_ev": -0.04, "bonds_of_the_added_Cl": "Y at 2.82, Y at 2.99, Y at 3.00, Y at 3.11, Y at 3.26 Å", "unpaired_electrons_tried_in_either_method": [0], "starts": {"HSE06": 1, "r²SCAN": 10}, "largest_force_ev_per_angstrom": 0.015, "relaxed_positions_of_atoms_that_moved_over_0.15_angstrom": {"O10": [9.85, 2.7, 5.04], "O12": [6.7, 1.74, 1.81], "O32": [7.4, 6.92, 3.71], "O42": [6.99, 3.99, 3.54], "O53": [8.52, 3.5, 8.63], "O63": [4.03, 1.21, 7.15], "Y79": [6.12, 5.44, 4.9], "Y86": [9.49, 4.76, 10.11], "Y94": [7.88, 2.0, 3.75], "Y99": [9.16, 4.25, 6.65], "Y101": [7.33, 3.94, 1.34], "Cl106": [6.67, 2.93, 6.46]}}]}